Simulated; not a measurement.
{"formula": "Mg3TeO6", "space_group": "P2_1/c", "property": "band gap", "method": {"name": "HSE06, without phonons or spin–orbit coupling, but for the values that name the coupling", "program": "dft", "known_error": "In our tests on crystals other than halides to which it gave 4 to 6 eV, HSE06 missed 14 measured band gaps by 0.4 eV on average, nearly always too narrow, and 28 edges of absorption by as much, either way."}, "notes": ["HSE06's band edges were sought on its k-mesh, at points where the ground state's bands lie at or near their edges, and where its own levels pointed to a narrower gap. So a place that symmetry doesn't fix is usually taken from those bands, and is only rough.", "The change that spin–orbit coupling makes to the gap is from HSE06 made self-consistent with it.", "Coordinates of k are in the reciprocal axes of the conventional cell."], "caution": "The crystal's structure or ground state is in some doubt; see the notes after the results.", "values": {"band_gap_eV": 5.12, "gap_type": "indirect", "valence_top_at": "near k = (0.31, 0, −0.16)", "conduction_bottom_at": "Γ", "least_direct_gap_eV": 5.25, "least_direct_gap_at": "Γ", "band_gap_with_spin_orbit_eV": 5.13, "least_direct_gap_with_spin_orbit_eV": 5.26}, "structure": {"cell": {"a": 5.126, "b": 5.285, "c": 9.14, "beta": 123.32}, "sites": [["Mg", "2a", 0, 0, 0], ["Mg", "4e", 0.2193, 0.0486, 0.7295], ["Te", "2d", 0.5, 0, 0.5], ["O", "4e", 0.1376, 0.1789, 0.4511], ["O", "4e", 0.2374, 0.7037, 0.4102], ["O", "4e", 0.4008, 0.0849, 0.2689]], "relaxed_in": "r²SCAN", "starting_structure": "a calculated one from the Open Quantum Materials Database"}, "ground_state": {"method": "r²SCAN", "program": "dft", "energy_above_hull_meV_per_atom": 49, "band_gap_eV": 4.05, "band_gap_with_spin_orbit_eV": 4.06, "magnetic_order": "none"}, "notes_on_the_results": {"notes": ["The remaining notes are on the crystal's structure and ground state.", "The crystal lies 49 meV per atom above another structure of this formula, one from the Materials Project in space group R-3."]}, "run_times": {"this_property": ["HSE06 single point with band energies, 2 runs (20 atoms, 24 k-points): 11 s (bands at 1 k-point) and 13 s (bands at 5 k-points) on 16 vCPUs.", "HSE06+SOC single point with band energies (20 atoms, 24 k-points, bands at 1 k-point): 83 s on 16 vCPUs (AMD EPYC).", "Together these used 29 vCPU-minutes."]}}